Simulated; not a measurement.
{"formula": "BaGe(PO4)2", "space_group": "C2/m", "property": "Seebeck coefficient against doping and temperature", "of": {"carriers": "electrons"}, "method": {"name": "Boltzmann equation at a constant relaxation time, on r²SCAN's bands with spin–orbit coupling", "program": "The DFT code and BoltzTraP2 26.3.1"}, "notes": ["BoltzTraP2 interpolated the bands from 264 k-points that symmetry leaves distinct, and misses further points near the edges by about 1 meV.", "Each mass is that of one parabolic band with as many electrons and the same conductivity or Seebeck coefficient.", "The values without an axis are for grains of all orientations side by side. In so low a symmetry the axes are the conductivity's principal ones, which are found anew at each doping and temperature.", "While one sign of carrier conducts, the coefficient depends on how the relaxation time changes with energy, and not on its length. The second set of values has scattering in proportion to the density of states, which in doped crystals missed measurements by more, nearly always falling short, and sometimes had the wrong sign.", "Doping only moves the Fermi level in the static crystal's bands, which is crude at 10²¹ per cm³. Phonon drag and polarons are left out, and whether the crystal can be so doped or so heated isn't calculated.", "The remaining notes are on the crystal's structure and ground state.", "The gap in r²SCAN is typically 20 to 30% too narrow, by our tests."], "caution": "Some of these results are doubtful; see the notes after them.", "values": {"net_doping_per_cm3": [1e+18, 1e+19, 1e+20, 1e+21], "seebeck_coefficient_microvolt_per_K": {"300 K": [-438, -246, -92, -54], "600 K": [-551, -355, -184, -93], "900 K": [-637, -440, -257, -122]}, "seebeck_coefficient_with_scattering_by_density_of_states_microvolt_per_K": {"300 K": [-383, -194, -46, 16], "600 K": [-472, -276, -95, -5], "900 K": [-536, -338, -150, -39]}, "seebeck_coefficient_by_axis_microvolt_per_K": {"best conducting": {"300 K": [-442, -250, -99, -75], "600 K": [-570, -375, -208, -120], "900 K": [-670, -474, -290, -148]}, "second": {"300 K": [-436, -243, -87, -16], "600 K": [-534, -338, -160, -32], "900 K": [-597, -400, -211, -49]}, "third": {"300 K": [-433, -240, -83, -6], "600 K": [-527, -331, -151, -21], "900 K": [-587, -390, -200, -39]}}, "conductivity_over_relaxation_time_1e18_per_ohm_m_s": {"300 K": [0.043, 0.43, 3.9, 24], "600 K": [0.037, 0.37, 3.4, 22], "900 K": [0.03, 0.3, 2.8, 20]}, "conductivity_over_relaxation_time_by_axis_1e18_per_ohm_m_s": {"best conducting": {"300 K": [0.061, 0.6, 5.8, 48], "600 K": [0.057, 0.57, 5.5, 47], "900 K": [0.052, 0.52, 5.1, 45]}, "second": {"300 K": [0.038, 0.37, 3.3, 14], "600 K": [0.031, 0.31, 2.7, 11], "900 K": [0.022, 0.22, 1.9, 9.3]}, "third": {"300 K": [0.031, 0.3, 2.6, 9.0], "600 K": [0.024, 0.24, 2.0, 7.5], "900 K": [0.017, 0.16, 1.4, 6.1]}}, "fermi_level_above_the_conduction_band_bottom_eV": {"300 K": [-0.07, 0.0, 0.11, 0.31], "600 K": [-0.19, -0.07, 0.07, 0.28], "900 K": [-0.36, -0.18, 0.01, 0.26]}, "conductivity_mass_in_electron_masses": {"300 K": [0.66, 0.66, 0.72, 1.2], "600 K": [0.75, 0.76, 0.83, 1.3], "900 K": [0.93, 0.94, 1.0, 1.4]}, "seebeck_mass_in_electron_masses": {"300 K": [0.65, 0.66, 0.7, 1.8], "600 K": [0.78, 0.79, 0.9, 1.7], "900 K": [1.0, 1.0, 1.1, 1.5]}, "highest_power_factor_over_relaxation_time_1e10_W_per_m_K2_s": {"300 K": 6.9, "600 K": 19, "900 K": 30}, "doping_at_that_power_factor_per_cm3": {"300 K": 1e+21, "600 K": 1e+21, "900 K": 8e+20}, "seebeck_coefficient_at_that_power_factor_microvolt_per_K": {"300 K": -54, "600 K": -95, "900 K": -132}, "with_a_coefficient_of_at_least_100_microvolt_per_K": {"highest_power_factor_over_relaxation_time_1e10_W_per_m_K2_s": {"300 K": 3.4, "600 K": 19}, "doping_at_that_power_factor_per_cm3": {"300 K": 5e+19, "600 K": 8e+20}, "seebeck_coefficient_at_that_power_factor_microvolt_per_K": {"300 K": -129, "600 K": -101}}, "gap_of_these_bands_eV": 5.34}, "structure": {"cell": {"a": 7.978, "b": 5.091, "c": 7.735, "beta": 95.07}, "sites": [["Ba", "2a", 0, 0, 0], ["Ge", "2c", 0, 0, 0.5], ["P", "4i", 0.3694, 0, 0.696], ["O", "4i", 0.2291, 0, 0.5493], ["O", "4i", 0.3174, 0, 0.8794], ["O", "8j", 0.0189, 0.253, 0.3244]], "relaxed_in": "r²SCAN", "starting_structure": "a measured one from the Crystallography Open Database"}, "ground_state": {"method": "r²SCAN", "program": "dft", "energy_above_hull_meV_per_atom": 0, "magnetic_order": "none"}, "notes_on_the_results": {"notes": ["The bands have a gap of 5.34 eV, against a gap of 5.34 eV without spin–orbit coupling.", "Within 0.3 eV of their bottom, the conduction bands have minima at Γ (one valley) and at the zone-boundary point k = (1, 0, 0) (one valley, 0.20 eV higher). Here k is in the reciprocal axes of the conventional cell. Valleys with a barrier of under 15 meV between them count as one.", "The highest power factor is sought among the dopings of 10¹⁷ to 10²¹ per cm³ that give the coefficient the carriers' own sign, and leave the Fermi level within 0.5 eV of the gap. At 300 K it is still rising at one of those limits. At 300 and 600 K its coefficient is under 100 μV/K in size, so the carriers' own conduction of heat would leave a poor thermoelectric."], "on_the_method": {"known_error": "In our only tests with gaps over 1 eV in r²SCAN, on three oxides and TiCoSb, whose gaps reach 2.2 eV, it fell short of all 14 measured coefficients, typically by a third."}}, "run_times": {"this_property": ["r²SCAN+SOC single point with band energies, 3 runs (12 atoms, 64 k-points): from 11 s (bands at 42 k-points) to 25 s (bands at 176 k-points) on 16 vCPUs (AMD EPYC), summing to 51 s.", "BoltzTraP2, band interpolation and Boltzmann transport (12 atoms, 7 bands, 264 irreducible k-points): 8 s on 4 vCPUs (AMD EPYC).", "BoltzTraP2, band interpolation and search for valleys (12 atoms, 7 bands, 264 irreducible k-points): 4 s on 4 vCPUs (AMD EPYC).", "Together these used 14 vCPU-minutes."]}}